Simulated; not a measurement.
{"formula": "CdZn2Se3", "space_group": "Cc", "property": "Seebeck coefficient against doping and temperature", "of": {"carriers": "holes"}, "method": {"name": "Boltzmann equation at a constant relaxation time, on r²SCAN's bands with spin–orbit coupling and without rVV10", "program": "The DFT code and BoltzTraP2 26.3.1"}, "notes": ["BoltzTraP2 interpolated the bands from 210 k-points that symmetry leaves distinct, and misses further points near the edges by about 1 meV.", "Each mass is that of one parabolic band with as many holes and the same conductivity or Seebeck coefficient.", "The values without an axis are for grains of all orientations side by side. In so low a symmetry the axes are the conductivity's principal ones, which are found anew at each doping and temperature.", "While one sign of carrier conducts, the coefficient depends on how the relaxation time changes with energy, and not on its length. The second set of values has scattering in proportion to the density of states, which in doped crystals missed measurements by more, nearly always falling short, and sometimes had the wrong sign.", "Doping only moves the Fermi level in the static crystal's bands, which is crude at 10²¹ per cm³. Phonon drag and polarons are left out, and whether the crystal can be so doped or so heated isn't calculated.", "The remaining notes are on the crystal's structure and ground state.", "The gap in r²SCAN+rVV10 is typically 20 to 30% too narrow, by our tests."], "caution": "Some of these results are doubtful; see the notes after them.", "structure": {"cell": {"a": 7.084, "b": 12.316, "c": 7.061, "beta": 109.12}, "sites": [["Cd", "4a", 0, 0.0866, 0], ["Zn", "4a", 0.0004, 0.4169, 0.0027], ["Zn", "4a", 0.0014, 0.2546, 0.5036], ["Se", "4a", 0.1069, 0.4185, 0.37], ["Se", "4a", 0.1348, 0.2615, 0.8719], ["Se", "4a", 0.1373, 0.0938, 0.3931]], "relaxed_in": "r²SCAN+rVV10", "starting_structure": "a calculated one from the Alexandria database"}, "values": {"net_doping_per_cm3": [1e+18, 1e+19, 1e+20, 1e+21], "seebeck_coefficient_microvolt_per_K": {"300 K": [504, 308, 136, 48], "600 K": [608, 411, 224, 92], "900 K": [674, 477, 285, 127]}, "seebeck_coefficient_with_scattering_by_density_of_states_microvolt_per_K": {"300 K": [434, 244, 87, 17], "600 K": [536, 340, 156, 40], "900 K": [593, 399, 208, 65]}, "seebeck_coefficient_by_axis_microvolt_per_K": {"best conducting": {"300 K": [498, 304, 134, 48], "600 K": [606, 408, 222, 93], "900 K": [673, 475, 284, 130]}, "second": {"300 K": [505, 310, 136, 47], "600 K": [608, 411, 224, 90], "900 K": [675, 478, 285, 125]}, "third": {"300 K": [508, 312, 137, 49], "600 K": [610, 413, 225, 92], "900 K": [675, 477, 285, 125]}}, "conductivity_over_relaxation_time_1e18_per_ohm_m_s": {"300 K": [0.039, 0.39, 3.7, 30], "600 K": [0.035, 0.35, 3.4, 29], "900 K": [0.033, 0.32, 3.2, 28]}, "conductivity_over_relaxation_time_by_axis_1e18_per_ohm_m_s": {"best conducting": {"300 K": [0.042, 0.41, 3.8, 31], "600 K": [0.037, 0.37, 3.5, 31], "900 K": [0.034, 0.34, 3.3, 30]}, "second": {"300 K": [0.039, 0.39, 3.7, 30], "600 K": [0.036, 0.35, 3.4, 29], "900 K": [0.033, 0.33, 3.2, 28]}, "third": {"300 K": [0.036, 0.36, 3.5, 29], "600 K": [0.033, 0.33, 3.3, 28], "900 K": [0.031, 0.31, 3.0, 27]}}, "undoped_seebeck_coefficient_microvolt_per_K": {"900 K": -573}, "undoped_seebeck_coefficient_with_scattering_by_density_of_states_microvolt_per_K": {"900 K": -795}, "undoped_seebeck_coefficient_by_axis_microvolt_per_K": {"best conducting": {"900 K": -568}, "second": {"900 K": -585}, "third": {"900 K": -566}}, "undoped_conductivity_over_relaxation_time_1e18_per_ohm_m_s": {"900 K": 0.00069}, "undoped_conductivity_over_relaxation_time_by_axis_1e18_per_ohm_m_s": {"best conducting": {"900 K": 0.0007}, "second": {"900 K": 0.00069}, "third": {"900 K": 0.00068}}, "undoped_carriers_of_each_sign_per_cm3": {"900 K": 3100000000000000.0}, "fermi_level_below_the_valence_band_top_eV": {"300 K": [-0.08, -0.02, 0.07, 0.27], "600 K": [-0.23, -0.11, 0.03, 0.25], "900 K": [-0.4, -0.22, -0.03, 0.23]}, "conductivity_mass_in_electron_masses": {"300 K": [0.73, 0.73, 0.77, 0.94], "600 K": [0.8, 0.8, 0.82, 0.96], "900 K": [0.87, 0.87, 0.88, 0.99]}, "seebeck_mass_in_electron_masses": {"300 K": [1.1, 1.1, 1.1, 1.6], "600 K": [1.2, 1.2, 1.3, 1.6], "900 K": [1.4, 1.4, 1.4, 1.6]}, "highest_power_factor_over_relaxation_time_1e10_W_per_m_K2_s": {"300 K": 6.9, "600 K": 25, "900 K": 46}, "doping_at_that_power_factor_per_cm3": {"300 K": 1e+21, "600 K": 1e+21, "900 K": 1e+21}, "seebeck_coefficient_at_that_power_factor_microvolt_per_K": {"300 K": 48, "600 K": 92, "900 K": 127}, "with_a_coefficient_of_at_least_100_microvolt_per_K": {"highest_power_factor_over_relaxation_time_1e10_W_per_m_K2_s": {"300 K": 6.8, "600 K": 24}, "doping_at_that_power_factor_per_cm3": {"300 K": 1e+20, "600 K": 8e+20}, "seebeck_coefficient_at_that_power_factor_microvolt_per_K": {"300 K": 124, "600 K": 101}}, "gap_of_these_bands_eV": 1.44}, "ground_state": {"method": "r²SCAN+rVV10", "program": "dft", "energy_above_hull_meV_per_atom": 7, "magnetic_order": "none"}, "notes_on_the_results": {"notes": ["The bands have a gap of 1.44 eV, against a gap of 1.55 eV without spin–orbit coupling.", "Within 0.3 eV of their top, the valence bands have maxima at Γ (one valley, shared by 2 bands).", "The undoped values hang on the gap, and the coefficient above all on the assumption that electrons and holes have the same relaxation time. At 900 K they hold only for a perfect crystal, since a real one's defects can outnumber so few carriers. At 900 K the coefficient can be tens of μV/K off, since the sums count no state over 18 kT from the Fermi level. At 300 and 600 K the gap is too wide for the sums to give them.", "The highest power factor is sought among the dopings of 10¹⁷ to 10²¹ per cm³ that give the coefficient the carriers' own sign, and leave the Fermi level within 0.5 eV of the gap. At 300, 600 and 900 K it is still rising at one of those limits. At 300 and 600 K its coefficient is under 100 μV/K in size, so the carriers' own conduction of heat would leave a poor thermoelectric."], "on_the_method": {"known_error": "In our only tests with gaps over 1 eV in r²SCAN, on three oxides and TiCoSb, whose gaps reach 2.2 eV, it fell short of all 14 measured coefficients, typically by a third."}}, "run_times": {"this_property": ["r²SCAN single point, 2 runs (12 atoms): 18 s (36 k-points) and 55 s (135 k-points) on 4 vCPUs (Intel Xeon 6975P-C).", "r²SCAN single point with band energies, 2 runs (12 atoms, 36 k-points): 36 s (bands at 11 k-points) and 59 s (bands at 64 k-points) on 4 vCPUs (Intel Xeon).", "r²SCAN+SOC single point with band energies, 4 runs (12 atoms, 36 k-points): from 30 s (bands at 14 k-points) to 84 s (bands at 111 k-points) on 16 vCPUs (AMD EPYC), summing to 3.8 min.", "BoltzTraP2, band interpolation and Boltzmann transport (12 atoms, 12 bands, 210 irreducible k-points): 14 s on 4 vCPUs (AMD EPYC).", "BoltzTraP2, band interpolation and search for valleys (12 atoms, 12 bands, 210 irreducible k-points): 10 s on 4 vCPUs (AMD EPYC).", "Together these used 73 vCPU-minutes."]}}